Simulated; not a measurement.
{"formula": "TaPd5Al2", "space_group": "I4/mmm", "property": "optical response and colour of a metal", "method": {"name": "r²SCAN", "program": "dft", "known_error": "In our tests on 21 metals, its reflectance near 633 nm missed the measured one by 4 percentage points in the median, but by 19 to 28 in copper, TiN and AuAl₂, and in an earlier test by 38 in VN."}, "notes": ["The spectrum is that of independent particles, without local fields or spin–orbit coupling. The free electrons' damping isn't calculated, but taken as 0.1 eV. The transitions between bands are smeared by 0.1 eV, and their lifetimes, which would smooth peaks and dips, are left out.", "A reflectance is a flat surface's at normal incidence, and the colour is that of its mirror reflection in daylight. They and ε are means over polarisations. The film is free-standing and has that mean ε, and the sunlight is AM1.5G. The sphere is far smaller than the wavelength, and a value for a range is a mean over photon energy.", "These are the figures of the magnetic order that is given, and can change much with that order. The plasma energy and colour can be far off if the moments are false.", "The lowest plasmon is taken as the first energy at which ε₁ rises through zero with an ε₂ under 2, or under 5 if that zero is sharp."], "caution": "The crystal's structure or ground state is in some doubt; see the notes after the results.", "values": {"unscreened_plasma_energy_of_free_electrons_eV": 3.52, "least_unscreened_plasma_energy_over_polarisations_eV": 2.33, "polarisation_of_plasmon_and_onset": "across c", "lowest_plasmon_eV": null, "interband_onset_eV": null, "reflectance_percent": {"450 nm": 57, "550 nm": 61, "633 nm": 54, "650 nm": 52}, "permittivity_at_633_nm": {"ε1": 19, "ε2": 32}, "interband_ε2": {"0.5 eV": 20, "0.75 eV": 26, "1 eV": 25, "1.25 eV": 23, "1.5 eV": 21, "2 eV": 34, "3 eV": 22, "5 eV": 7.3}, "colour_CIELAB": {"L*": 81, "a*": -5, "b*": 2, "C*": 6}, "sunlight_absorbed_by_an_opaque_piece_percent": 44, "daylight_through_a_10_nm_film_percent": 12, "width_of_hyperbolic_range_eV": 0.03, "absorption_of_a_small_sphere_in_water_um2_per_um3": {"400 to 700 nm": 9.2, "700 to 1350 nm": 4.3}, "mean_interband_ε2_from_800_to_2500_nm": 24}, "structure": {"cell": {"a": 4.01, "c": 14.615}, "sites": [["Ta", "2a", 0, 0, 0], ["Pd", "2b", 0, 0, 0.5], ["Pd", "8g", 0, 0.5, 0.1322], ["Al", "4e", 0, 0, 0.2538]], "relaxed_in": "r²SCAN", "starting_structure": "a calculated one from the Open Quantum Materials Database"}, "ground_state": {"method": "r²SCAN", "program": "dft", "energy_above_hull_meV_per_atom": 70, "magnetic_order": "ferromagnetic", "kind_of_order_is_decided_in_this_method": false}, "notes_on_the_results": {"notes": ["The free electrons' plasma energy is 3.52 eV (4.0 across c and 2.3 along c). The plasmon is given for light polarised across c, where the crystal conducts best. That polarisation's ε₁ first rises through zero at 0.73 eV, but with an ε₂ of 30 that is too damped to count as a plasmon. That polarisation has no plasmon up to 24 eV.", "Up to 8 eV, the mean ε₂ of the transitions between bands has local peaks of 31 at 0.9 eV and 39 at 2.1 eV. For light polarised across c, the ε₂ of the transitions between bands is already over 1 at 0.3 eV, the lowest energy that is looked at, so no onset is given.", "At 633 nm, by axis, ε is 14 + 19i across c and 30 + 57i along c. Depending on the polarisation, it reflects 48% across c and 65% along c, a contrast of 17 points.", "The absorption of a small sphere of it in water has no strong, clear peak between 0.5 and 5 eV, but rises to 74 μm² per μm³ by 5 eV. The sphere's plasmon needs ε₁ near −3.5 and a small ε₂.", "From 2.13 eV to 2.76 eV, ε₁ is negative for one polarisation and positive for another, and that is the widest of several such stretches. But to count as hyperbolic it has to be larger in size than ε₂ in both, and no such range is 0.05 eV wide. Within that stretch it comes nearest at 2.25 eV, where ε is 12 + 28i across c and −21 + 50i along c.", "The remaining notes are on the crystal's structure and ground state.", "The magnetic order is undecided, since the lowest states are too close to rank with confidence. DFT often gives a metal weak moments that the real one lacks, so this one's may not be real."]}, "run_times": {"this_property": ["r²SCAN single point with independent-particle optics (8 atoms, 800 k-points, 400-point k-mesh for the optics, 122 bands, k·p interpolation between the k-points, spin-polarised): 2.6 min on 4 vCPUs (AMD EPYC)."]}}